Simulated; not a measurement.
{"formula": "P4O6S4", "space_group": "I-4c2", "property": "Bader charges", "method": {"name": "r²SCAN+rVV10, with Bader's analysis of the density", "program": "our DFT code", "known_error": "In our tests on over 100 crystals, our DFT code's and VASP's mean charges of an element differed by 0.01 e in the median, and by about 0.3 e at most, in perchlorates, where our DFT code's match a calculation with all the electrons."}, "notes": ["A Bader charge is not an oxidation state: in a salt it's usually smaller, and in an alloy it also counts how the atoms share the space.", "Our own script averages the atoms' charges, and gives any maximum of the density on a bond between two like atoms of a non-metal or metalloid to those atoms.", "The remaining notes are on the crystal's structure and ground state.", "In a crystal of molecules, the gap in r²SCAN+rVV10 was typically 35 to 45% narrower than by G₀W₀ in our tests."], "values": {"mean_charges_e": {"P": 3.32, "O": -1.58, "S": -0.95}, "mean_basin_volumes_Å3": {"P": 5.1, "O": 15.3, "S": 37.4}}, "structure": {"cell": {"a": 8.863, "c": 13.517}, "sites": [["P", "16i", 0.0498, 0.1535, 0.0749], ["O", "8f", 0, 0, 0.1312], ["O", "16i", 0.089, 0.1779, 0.499], ["S", "16i", 0.1015, 0.318, 0.1543]], "relaxed_in": "r²SCAN+rVV10", "starting_structure": "a measured one from the Crystallography Open Database"}, "ground_state": {"method": "r²SCAN+rVV10", "program": "our DFT code", "energy_above_hull_meV_per_atom": 29, "magnetic_order": "none"}, "notes_on_the_results": {"notes": ["The remaining notes are on the crystal's structure and ground state.", "Its volume ends 6% smaller than in the measured structure from which it began. The calculation leaves out thermal and zero-point expansion."]}, "run_times": {"this_property": ["Our DFT code, r²SCAN+rVV10 single point with Bader charges (28 atoms, 75 k-points): 38 s on 16 vCPUs (AMD EPYC)."]}}